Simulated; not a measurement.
{"formula": "Mg2TaN3", "space_group": "Cmc2_1", "property": "lattice thermal conductivity", "of": {"temperature_K": 300}, "method": {"name": "the phonons' Boltzmann equation with three-phonon, four-phonon and isotope scattering, and wave-like tunnelling between branches, on forces from r²SCAN", "program": "The DFT code, phono3py 4.13 and FourPhonon 1.3, with our own scripts for the force constants", "known_error": "In our test of r²SCAN near 300 K on 44 crystals that are bonded in three dimensions, it lay typically 13% above single crystals' measured values and 50% above polycrystals', and one in ten was off by a factor of 2."}, "notes": ["The conductivity is a mean over directions, for the perfect lattice as it is at 0 K, whether or not that survives to this temperature.", "The force constants were fitted to the forces in 118 randomly displaced supercells, with Born charges found by perturbation theory with r²SCAN.", "The strongest bonds set the cubic forces' share, which says little of a loosely held atom.", "The carriers' medians are weighted by the heat that each mode carries, and that of the free path needn't be the product of the other two. These medians follow whichever modes still carry the heat, so more scattering can raise them.", "Branches are counted from the lowest at each wavevector.", "The phonons' mesh has 810 wavevectors, and a listed mode's share of the heat is that of all its equivalent wavevectors together. The modes nearest Γ also stand for the longer waves that the mesh misses, so their shares, and those of the lowest frequencies, depend on the mesh.", "The grains' walls are taken to scatter every phonon. The values by axis within one grain include tunnelling.", "The crystal is taken as perfectly ordered, and any mixing of its elements on one kind of site, as in a solid solution, would usually lower the conductivity, and greatly if their masses differ widely.", "Wavevectors q are in the reciprocal axes of the conventional cell.", "The values leave out spin–orbit coupling.", "The remaining notes are on the crystal's structure and ground state.", "The gap in r²SCAN is typically 20 to 30% too narrow, by our tests."], "structure": {"cell": {"a": 10.123, "b": 5.94, "c": 5.259}, "sites": [["Mg", "8b", 0.1696, 0.1612, 0], ["Ta", "4a", 0, 0.3321, 0.4995], ["N", "4a", 0, 0.3498, 0.876], ["N", "8b", 0.1557, 0.176, 0.3994]], "relaxed_in": "r²SCAN", "starting_structure": "a calculated one from the Materials Project"}, "values": {"conductivity_W_per_m_K": 34, "conductivity_by_axis_W_per_m_K": {"a": 31, "b": 32, "c": 38}, "isotopically_pure_conductivity_W_per_m_K": 34, "conductivity_in_100_nm_grains_W_per_m_K": 14, "conductivity_by_axis_within_one_100_nm_grain_W_per_m_K": {"a": 11, "b": 11, "c": 19}, "frequency_below_which_heat_is_carried_in_100_nm_grains_cm-1": {"50%": 104, "90%": 277}, "percent_of_heat_by_the_lowest_three_branches_in_100_nm_grains": 56, "lattice_thermal_diffusivity_mm2_per_s": 15, "isochoric_heat_capacity_MJ_per_m3_K": 2.25, "heat_carriers": {"median_free_path_nm": 190, "median_speed_km_per_s": 3.3, "median_lifetime_ps": 55, "percent_of_heat_capacity_that_carries_half_the_heat": 1.1}, "frequency_below_which_heat_is_carried_cm-1": {"50%": 66, "90%": 218}, "percent_of_heat_by_frequency_cm-1": {"0 to 50": 34, "50 to 100": 41, "100 to 150": 8, "150 to 200": 5, "200 to 250": 5, "250 to 300": 4, "over 300": 3}, "percent_of_heat_by_branch": {"1": 27, "2": 31, "3": 21, "4": 2, "5": 2, "6": 2, "7 to 36": 14}, "modes_that_carry_the_most_heat": [{"branch": 3, "at": "q = (0, 1/9, 0)", "equivalent_wavevectors": 2, "frequency_cm-1": 39, "speed_km_per_s": 6.2, "lifetime_ps": 250, "percent_of_heat": 3.1}, {"branch": 1, "at": "q = (1/5, 1/9, 0)", "equivalent_wavevectors": 4, "frequency_cm-1": 31, "speed_km_per_s": 3.4, "lifetime_ps": 380, "percent_of_heat": 2.7}, {"branch": 3, "at": "q = (1/5, 1/9, 0)", "equivalent_wavevectors": 4, "frequency_cm-1": 55, "speed_km_per_s": 5.8, "lifetime_ps": 110, "percent_of_heat": 2.2}, {"branch": 2, "at": "q = (1/5, 1/9, 1/9)", "equivalent_wavevectors": 8, "frequency_cm-1": 40, "speed_km_per_s": 3.5, "lifetime_ps": 160, "percent_of_heat": 2.1}, {"branch": 3, "at": "q = (1/5, 0, 0)", "equivalent_wavevectors": 2, "frequency_cm-1": 41, "speed_km_per_s": 6.1, "lifetime_ps": 150, "percent_of_heat": 2.0}, {"branch": 3, "at": "q = (1/5, 1/9, 1/9)", "equivalent_wavevectors": 8, "frequency_cm-1": 68, "speed_km_per_s": 5.6, "lifetime_ps": 55, "percent_of_heat": 1.9}, {"branch": 2, "at": "q = (1/5, 1/9, 0)", "equivalent_wavevectors": 4, "frequency_cm-1": 33, "speed_km_per_s": 3.5, "lifetime_ps": 240, "percent_of_heat": 1.8}, {"branch": 2, "at": "q = (0, 1/9, 0)", "equivalent_wavevectors": 2, "frequency_cm-1": 22, "speed_km_per_s": 3.6, "lifetime_ps": 400, "percent_of_heat": 1.7}], "heat_capacity_weighted_anharmonic_linewidth_percent_of_frequency": 0.59, "cubic_forces_at_classical_thermal_displacements_percent_of_harmonic": 14, "four_phonon_percent_of_heat_carrying_phonons_scattering": 2, "tunnelling_percent_of_conductivity": 0}, "ground_state": {"method": "r²SCAN", "program": "dft", "energy_above_hull_meV_per_atom": 53, "magnetic_order": "none"}, "notes_on_the_results": {"notes": ["The conductivity would be 2% higher without four-phonon scattering, and 2% lower in the relaxation-time approximation.", "Our own correction for the longest sound waves, which phono3py's mesh samples poorly, gives 13% of the conductivity.", "By the fitted force constants, the lowest optical mode at Γ is 135 cm⁻¹, moving the atoms mostly along a, with 82% of its kinetic energy on Ta and 10% on N; and the lowest mode of the waves that double the cell, at the zone-boundary point q = (1, 0, 0), is 92 cm⁻¹, moving the atoms mostly along b, with 83% of its kinetic energy on Ta and 11% on N. A mode can be low because its atoms are heavy, so these shares needn't show which atom is held most loosely.", "A separate calculation of its harmonic spectrum, by frozen waves, found no imaginary mode at its own wavevectors.", "The remaining notes are on the crystal's structure and ground state.", "The crystal lies 53 meV per atom above another structure of this formula, one built by analogy with a form of Mg₂NbN₃, in space group C2/m."]}, "run_times": {"this_property": ["Drawing of randomly displaced supercells: 1 s on 4 vCPUs (AMD EPYC).", "r²SCAN single point, 68 runs: from 10 s (36 atoms, 6 k-points) to 29 s (48 atoms, 9 k-points) on 4 vCPUs (AMD EPYC), summing to 20 min.", "r²SCAN single point, 54 runs: from 5 s (60 atoms, 6 k-points) to 12 s (60 atoms, 2×2×2 k-mesh) on 16 vCPUs (AMD EPYC), summing to 7.9 min.", "r²SCAN DFPT permittivity and Born charges with their ground state (12 atoms, 72 k-points, further k-points of its own for the field's response): 12 s on 16 vCPUs (AMD EPYC).", "phono3py and FourPhonon, phonon Boltzmann transport with three-phonon scattering and randomly sampled four-phonon processes, after a fit of force constants to given forces (12 atoms, 810 three-phonon q-points): 4.1 min on 16 vCPUs (Intel Xeon).", "Together these used 4.6 vCPU-hours."]}}